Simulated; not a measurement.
{"material": "amorphous SiO₂/largely crystalline HfO₂ with an oxide layer of 50% Ra and 50% Zr", "family": "dipole layers between amorphous silica and largely crystalline hafnia", "design": {"dopant": "Zr", "codopant": "Ra", "share": 50}, "added_cations_1e14_per_cm2": {"Ra": 3.63, "Zr": 3.63}, "method": "Learned potentials made this structure. NEP89 quenched the two films, and PET-MAD relaxed them, and then, with every mass set to 25 u, melted the middle of the stack at 5000 K, held it at 3200 K for 4.5 ps, cooled it to 1400 K in 9 ps and then to 100 K, and relaxed it. r²SCAN at 500 eV (PAW, Γ point, dipole correction) then relaxed it for up to 12 steps, towards 0.12 eV/Å. Atoms tagged 0 stayed where the potentials put them, and those tagged 2 moved as one body. The undoped stacks' and crystalline oxides' values were calculated beforehand in the DFT code, with the same PAW files. A threshold shift is the vacuum step of a blank, which is the same stack with a layer of HfO₂, less this stack's.", "check_against_measurements": "This method missed its check: for six elements, differences between mean shifts were 0.32 V off, where 0.25 was allowed and predicting no change gives 0.44. That supports a large change's direction, and not its size. The other quantities are unchecked. No measured shift was compared for Ra. No measured shift was compared for Zr.", "limits": "There is no silicon channel, gate metal or fixed charge, and the layer was put at the interface by hand. The potentials have no explicit long-range electrostatics. PET-MAD's energies favour large dipoles more than r²SCAN's do, so it probably exaggerates differences between layers. The slab's free faces can set its gap. The melt's height is fixed by an assumed volume for each oxide, which the added thickness mostly repeats.", "note": "This is one small glass. Its step scatters from glass to glass by 0.6 to 1.2 V, depending on the layer, so only the mean of many is a prediction. A state's shares are as the DFT code divides it among the atoms, and another division would give other shares.", "zero_of_the_shifts": "The blank only adds HfO₂ to HfO₂, which should shift nothing, yet its vacuum step lies 0.26 ± 0.05 V from that of the stack with no layer, for an unknown cause. So the zero of these shifts is unsure by about that much, and those from the blank were mostly more negative than the measured ones.", "threshold_shift_of_all_cells_V": {"mean": -0.737, "standard_error": 0.071, "cells": 128, "mean_from_the_stack_with_no_layer": -0.472}, "r2SCAN": {"vacuum_step_hafnia_less_silica_eV": -0.532, "slab_gap_eV": 3.802, "highest_filled_state_shares": {"O": 0.95, "Si": 0.0, "Hf": 0.05, "Zr": 0.0, "Ra": 0.0}, "lowest_empty_state_shares": {"O": 0.32, "Si": 0.01, "Hf": 0.07, "Zr": 0.57, "Ra": 0.03}, "threshold_shift_V": -1.038, "largest_force_left_eV_per_angstrom": 0.063, "dopants": {"Ra": {"effective_coordination_number": 6.74, "oxygen_bond_angstrom": 2.829, "share_of_its_oxygens_on_Si": 0.26, "share_of_its_oxygens_on_Hf": 0.81}, "Zr": {"effective_coordination_number": 4.65, "oxygen_bond_angstrom": 2.056, "share_of_its_oxygens_on_Si": 0.5, "share_of_its_oxygens_on_Hf": 0.56}}, "Si_O_Si_bridges": 41, "oxygens_on_one_Si": 14, "O_O_bonds": 0}, "structure_from_the_learned_potentials": {"cell_angstrom": [10.5, 10.5, 30.0], "elements": "O Si Si O O Si Si O O Si O O O O O O Si Si O O O O O Si O O O O O Si O O Si Si Si O O O O O Si O Si O O Si O Si O O O O O O Si Si Si O Si O Si O O O O O Si Si Si O O O O O O O Hf O O Hf Hf O Hf O Hf O O Hf O O O Hf O O Hf O Hf O O Hf O O O O Hf O O O Hf Hf O O O Hf O Hf O Hf O O O Hf O Hf O Hf O O O Hf O O Hf O O Hf O Hf O O O Hf O O Zr O O O O Ra O O O Ra Zr O O Ra Ra O O Zr O Zr", "tags": "01110110100100100000110011110000010110001101001101000110001101001101100012212112121121211212222111121122221221122221211121122112121112212211212211111111111111111111", "positions_angstrom": [[3.617, 1.126, 7.523], [1.548, 1.164, 10.918], [7.852, 0.623, 11.804], [8.041, 1.098, 10.273], [2.63, 7.328, 5.697], [6.668, 4.845, 11.09], [4.528, 4.778, 16.746], [6.095, 4.151, 5.934], [7.695, 7.721, 13.23], [1.507, 3.139, 6.319], [9.418, 0.23, 6.15], [1.903, 8.187, 10.144], [2.141, 4.634, 6.08], [0.182, 6.115, 6.142], [7.308, 1.812, 12.772], [10.441, 2.784, 5.987], [6.279, 2.517, 6.124], [1.749, 6.162, 6.473], [7.219, 9.412, 7.002], [8.988, 1.961, 8.073], [5.781, 5.218, 15.813], [6.063, 3.456, 10.414], [2.459, 2.173, 5.423], [8.832, 9.543, 7.103], [6.809, 4.44, 12.68], [4.303, 8.542, 11.076], [9.384, 7.42, 11.206], [1.803, 7.939, 18.707], [9.32, 8.074, 6.707], [2.61, 7.685, 8.792], [4.846, 8.746, 6.463], [6.202, 2.205, 7.723], [6.778, 5.261, 6.924], [9.292, 7.494, 12.84], [9.443, 6.507, 7.078], [0.252, 1.101, 9.962], [4.302, 6.031, 17.797], [1.699, 2.822, 7.914], [9.465, 6.393, 8.71], [7.808, 2.2, 5.672], [2.705, 8.7, 11.458], [5.817, 6.25, 10.881], [3.26, 8.761, 6.24], [0.245, 5.152, 10.739], [5.09, 1.649, 5.407], [9.194, 1.832, 6.448], [2.794, 1.696, 10.048], [6.772, 9.122, 13.417], [9.324, 9.931, 8.602], [8.179, 5.136, 10.614], [3.969, 6.852, 9.106], [2.619, 8.9, 7.718], [6.53, 4.688, 8.424], [2.006, 10.238, 11.666], [7.706, 3.271, 13.368], [3.077, 2.262, 8.55], [6.088, 8.315, 7.37], [6.265, 6.781, 6.879], [9.466, 6.06, 10.277], [1.131, 2.047, 12.247], [3.602, 1.123, 5.892], [5.228, 3.395, 17.342], [8.343, 5.433, 6.579], [1.749, 6.509, 8.08], [6.779, 9.914, 11.995], [2.402, 7.87, 12.774], [5.746, 3.326, 8.801], [9.298, 0.906, 9.262], [5.103, 7.487, 10.082], [5.972, 8.356, 9.002], [3.092, 10.142, 5.39], [4.138, 3.494, 8.65], [1.627, 2.647, 20.916], [0.356, 7.906, 22.587], [0.405, 9.658, 24.542], [6.787, 9.786, 20.931], [1.771, 9.656, 23.067], [1.171, 0.609, 18.606], [3.989, 9.578, 17.419], [7.02, 2.649, 23.085], [0.504, 7.743, 20.433], [5.608, 0.904, 22.597], [7.336, 4.251, 16.782], [5.866, 0.625, 15.932], [9.611, 4.4, 24.177], [3.247, 1.221, 16.173], [8.463, 9.653, 24.607], [0.756, 4.443, 20.369], [7.71, 9.862, 14.503], [8.131, 4.399, 22.798], [8.209, 5.974, 17.105], [7.019, 6.15, 23.085], [3.206, 9.654, 24.601], [8.465, 6.153, 24.607], [1.77, 2.655, 23.064], [6.684, 2.37, 20.909], [8.063, 6.263, 19.313], [1.529, 4.843, 18.553], [9.384, 8.314, 19.342], [7.023, 9.651, 23.081], [1.773, 6.207, 20.958], [3.84, 1.247, 19.209], [5.649, 2.649, 24.558], [5.604, 4.399, 22.599], [1.769, 6.156, 23.067], [2.886, 7.906, 22.783], [7.38, 4.344, 18.865], [8.134, 7.901, 22.794], [9.61, 7.902, 24.177], [7.946, 2.429, 19.397], [8.199, 2.405, 17.315], [5.605, 7.895, 22.598], [8.464, 2.649, 24.61], [9.612, 0.903, 24.176], [5.65, 6.148, 24.558], [2.812, 9.906, 19.06], [0.354, 4.404, 22.585], [5.351, 0.697, 20.586], [9.874, 5.959, 20.159], [4.112, 9.534, 20.466], [0.407, 2.655, 24.542], [4.769, 1.394, 17.382], [6.439, 0.823, 18.8], [4.353, 4.403, 24.179], [5.649, 9.652, 24.548], [1.444, 6.822, 14.19], [7.07, 6.182, 20.956], [2.888, 0.904, 22.781], [9.857, 3.013, 19.816], [4.353, 7.902, 24.179], [0.725, 6.427, 16.076], [9.006, 0.63, 19.846], [0.37, 1.109, 20.391], [2.884, 4.408, 22.783], [0.406, 6.153, 24.543], [7.774, 9.603, 19.18], [0.359, 0.909, 22.585], [4.354, 0.902, 24.178], [2.883, 7.749, 15.66], [7.534, 3.116, 14.986], [8.136, 0.902, 22.79], [2.239, 6.304, 17.344], [3.207, 2.654, 24.594], [3.207, 6.156, 24.598], [7.842, 0.941, 15.754], [8.188, 10.015, 17.2], [1.883, 10.094, 14.644], [10.321, 8.532, 13.665], [10.064, 6.125, 13.336], [6.319, 7.75, 16.326], [6.819, 7.845, 18.816], [9.932, 0.943, 15.068], [5.268, 9.006, 14.066], [1.102, 2.729, 16.608], [0.331, 0.172, 13.491], [9.296, 3.453, 13.147], [3.026, 4.633, 16.207], [10.476, 9.004, 16.689], [4.635, 6.816, 20.43], [9.315, 0.122, 12.238], [1.831, 4.973, 13.611], [0.442, 4.216, 12.451], [1.311, 9.675, 20.795], [3.661, 9.682, 15.354]]}, "structure_after_r2SCAN": {"cell_angstrom": [10.5, 10.5, 30.0], "elements": "O Si Si O O Si Si O O Si O O O O O O Si Si O O O O O Si O O O O O Si O O Si Si Si O O O O O Si O Si O O Si O Si O O O O O O Si Si Si O Si O Si O O O O O Si Si Si O O O O O O O Hf O O Hf Hf O Hf O Hf O O Hf O O O Hf O O Hf O Hf O O Hf O O O O Hf O O O Hf Hf O O O Hf O Hf O Hf O O O Hf O Hf O Hf O O O Hf O O Hf O O Hf O Hf O O O Hf O O Zr O O O O Ra O O O Ra Zr O O Ra Ra O O Zr O Zr", "tags": "01110110100100100000110011110000010110001101001101000110001101001101100012212112121121211212222111121122221221122221211121122112121112212211212211111111111111111111", "positions_angstrom": [[3.617, 1.126, 7.523], [1.562, 1.15, 10.92], [7.921, 0.569, 11.783], [8.065, 1.086, 10.258], [2.63, 7.328, 5.697], [6.677, 4.823, 11.115], [4.655, 4.634, 16.752], [6.095, 4.151, 5.934], [7.766, 7.639, 13.254], [1.507, 3.139, 6.319], [9.418, 0.23, 6.15], [1.896, 8.174, 10.136], [2.141, 4.634, 6.08], [0.182, 6.115, 6.142], [7.305, 1.762, 12.689], [10.441, 2.784, 5.987], [6.279, 2.517, 6.124], [1.749, 6.162, 6.473], [7.219, 9.412, 7.002], [8.988, 1.961, 8.073], [5.921, 5.054, 15.837], [6.066, 3.451, 10.408], [2.459, 2.173, 5.423], [8.832, 9.543, 7.103], [6.82, 4.38, 12.692], [4.306, 8.539, 11.055], [9.44, 7.376, 11.219], [2.022, 7.75, 18.751], [9.32, 8.074, 6.707], [2.61, 7.685, 8.792], [4.846, 8.746, 6.463], [6.202, 2.205, 7.723], [6.778, 5.261, 6.924], [9.358, 7.427, 12.855], [9.443, 6.507, 7.078], [0.282, 1.098, 9.935], [4.43, 5.886, 17.8], [1.699, 2.822, 7.914], [9.465, 6.393, 8.71], [7.808, 2.2, 5.672], [2.711, 8.682, 11.445], [5.82, 6.232, 10.884], [3.26, 8.761, 6.24], [0.252, 5.098, 10.717], [5.09, 1.649, 5.407], [9.194, 1.832, 6.448], [2.807, 1.681, 10.037], [6.858, 9.058, 13.371], [9.324, 9.931, 8.602], [8.176, 5.129, 10.612], [3.969, 6.852, 9.106], [2.619, 8.9, 7.718], [6.53, 4.688, 8.424], [2.037, 10.217, 11.635], [7.721, 3.181, 13.358], [3.077, 2.262, 8.55], [6.088, 8.315, 7.37], [6.265, 6.781, 6.879], [9.484, 6.026, 10.278], [1.168, 2.03, 12.238], [3.602, 1.123, 5.892], [5.308, 3.241, 17.38], [8.343, 5.433, 6.579], [1.749, 6.509, 8.08], [6.89, 9.811, 11.927], [2.421, 7.818, 12.735], [5.746, 3.326, 8.801], [9.32, 0.904, 9.26], [5.112, 7.473, 10.085], [5.972, 8.356, 9.002], [3.092, 10.142, 5.39], [4.138, 3.494, 8.65], [1.835, 2.467, 20.932], [0.591, 7.707, 22.598], [0.64, 9.458, 24.553], [7.046, 9.602, 20.938], [2.006, 9.457, 23.078], [1.404, 0.447, 18.649], [4.09, 9.486, 17.416], [7.254, 2.45, 23.097], [0.719, 7.542, 20.442], [5.843, 0.705, 22.608], [7.472, 4.07, 16.787], [5.992, 0.416, 15.988], [9.846, 4.201, 24.189], [3.402, 1.123, 16.178], [8.698, 9.454, 24.618], [0.956, 4.256, 20.368], [7.811, 9.859, 14.389], [8.366, 4.2, 22.81], [8.4, 5.74, 17.074], [7.254, 5.951, 23.096], [3.441, 9.455, 24.613], [8.7, 5.954, 24.618], [2.005, 2.456, 23.076], [6.933, 2.172, 20.927], [8.265, 6.071, 19.308], [1.665, 4.671, 18.527], [9.608, 8.136, 19.357], [7.258, 9.452, 23.092], [1.986, 5.996, 20.969], [4.052, 1.055, 19.279], [5.884, 2.45, 24.569], [5.839, 4.2, 22.61], [2.004, 5.957, 23.078], [3.12, 7.707, 22.794], [7.553, 4.149, 18.866], [8.369, 7.702, 22.805], [9.844, 7.703, 24.188], [8.153, 2.24, 19.385], [8.403, 2.247, 17.296], [5.84, 7.696, 22.61], [8.699, 2.45, 24.622], [9.846, 0.704, 24.187], [5.885, 5.949, 24.569], [3.025, 9.711, 19.138], [0.589, 4.206, 22.597], [5.599, 0.49, 20.602], [10.085, 5.774, 20.163], [4.368, 9.32, 20.482], [0.642, 2.456, 24.554], [4.894, 1.227, 17.424], [6.647, 0.65, 18.802], [4.588, 4.204, 24.19], [5.884, 9.453, 24.559], [1.523, 6.763, 14.201], [7.328, 5.98, 20.966], [3.123, 0.704, 22.792], [10.06, 2.822, 19.833], [4.588, 7.703, 24.19], [0.86, 6.371, 16.09], [9.225, 0.44, 19.807], [0.566, 0.932, 20.408], [3.119, 4.209, 22.794], [0.64, 5.954, 24.555], [7.982, 9.385, 19.166], [0.594, 0.71, 22.596], [4.589, 0.703, 24.189], [2.994, 7.69, 15.618], [7.579, 2.95, 14.966], [8.371, 0.703, 22.802], [2.38, 6.146, 17.343], [3.442, 2.456, 24.605], [3.442, 5.957, 24.61], [7.963, 0.758, 15.815], [8.35, 9.789, 17.168], [2.032, 10.047, 14.552], [10.385, 8.462, 13.675], [10.108, 6.054, 13.346], [6.532, 7.595, 16.25], [7.033, 7.639, 18.791], [10.05, 0.82, 15.12], [5.371, 8.915, 14.021], [1.247, 2.594, 16.657], [0.39, 0.075, 13.52], [9.3, 3.413, 13.1], [3.158, 4.52, 16.175], [10.778, 9.002, 16.785], [4.824, 6.559, 20.46], [9.406, 0.12, 12.202], [1.887, 4.936, 13.569], [0.473, 4.176, 12.442], [1.539, 9.487, 20.826], [3.794, 9.62, 15.338]]}, "run_times": ["melt and quench of 2 cells with the learned potential PET-MAD, 64 runs (164 atoms): 1,951 to 5,797 s each on 4 vCPUs (AMD EPYC, Intel Xeon).", "r²SCAN relaxation, 128 runs (164 atoms): 260 to 1,866 s each on 16 vCPUs (AMD EPYC, Intel Xeon).", "HSE06 single point, 4 runs (164 atoms): 632 to 1,075 s each on 16 vCPUs (AMD EPYC, Intel Xeon)."]}